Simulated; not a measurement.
{"material": "amorphous SiO₂/largely crystalline HfO₂ with an oxide layer of 75% Zr and 25% Ti", "family": "dipole layers between amorphous silica and largely crystalline hafnia", "design": {"dopant": "Zr", "codopant": "Ti", "share": 25}, "added_cations_1e14_per_cm2": {"Ti": 1.81, "Zr": 5.44}, "method": "Learned potentials made this structure. NEP89 quenched the two films, and PET-MAD relaxed them, and then, with every mass set to 25 u, melted the middle of the stack at 5000 K, held it at 3200 K for 4.5 ps, cooled it to 1400 K in 9 ps and then to 100 K, and relaxed it. r²SCAN at 500 eV (PAW, Γ point, dipole correction) then relaxed it for up to 12 steps, towards 0.12 eV/Å. Atoms tagged 0 stayed where the potentials put them, and those tagged 2 moved as one body. The undoped stacks' and crystalline oxides' values were calculated beforehand in the DFT code, with the same PAW files. A threshold shift is the vacuum step of a blank, which is the same stack with a layer of HfO₂, less this stack's.", "check_against_measurements": "This method missed its check: for six elements, differences between mean shifts were 0.32 V off, where 0.25 was allowed and predicting no change gives 0.44. That supports a large change's direction, and not its size. The other quantities are unchecked. Measured with Ti alone, in other stacks: about +0.25 V for 1 nm of its oxide (Maeng et al., Applied Physics Letters 96, 082905, 2010). No measured shift was compared for Zr.", "limits": "There is no silicon channel, gate metal or fixed charge, and the layer was put at the interface by hand. The potentials have no explicit long-range electrostatics. PET-MAD's energies favour large dipoles more than r²SCAN's do, so it probably exaggerates differences between layers. The slab's free faces can set its gap. The melt's height is fixed by an assumed volume for each oxide, which the added thickness mostly repeats.", "note": "This is one small glass. Its step scatters from glass to glass by 0.6 to 1.2 V, depending on the layer, so only the mean of many is a prediction. A state's shares are as the DFT code divides it among the atoms, and another division would give other shares.", "zero_of_the_shifts": "The blank only adds HfO₂ to HfO₂, which should shift nothing, yet its vacuum step lies 0.26 ± 0.05 V from that of the stack with no layer, for an unknown cause. So the zero of these shifts is unsure by about that much, and those from the blank were mostly more negative than the measured ones. This layer's mean shift is negative from the blank and positive from the stack with no layer, so the calculation doesn't show which way it moves a threshold.", "threshold_shift_of_all_cells_V": {"mean": -0.047, "standard_error": 0.061, "cells": 127, "mean_from_the_stack_with_no_layer": 0.218}, "r2SCAN": {"vacuum_step_hafnia_less_silica_eV": -1.663, "slab_gap_eV": 3.529, "highest_filled_state_shares": {"O": 0.96, "Si": 0.03, "Hf": 0.0, "Zr": 0.01, "Ti": 0.0}, "lowest_empty_state_shares": {"O": 0.21, "Si": 0.0, "Hf": 0.04, "Zr": 0.05, "Ti": 0.7}, "threshold_shift_V": 0.092, "largest_force_left_eV_per_angstrom": 0.119, "dopants": {"Ti": {"effective_coordination_number": 4.21, "oxygen_bond_angstrom": 1.867, "share_of_its_oxygens_on_Si": 0.3, "share_of_its_oxygens_on_Hf": 0.5}, "Zr": {"effective_coordination_number": 5.13, "oxygen_bond_angstrom": 2.061, "share_of_its_oxygens_on_Si": 0.37, "share_of_its_oxygens_on_Hf": 0.57}}, "Si_O_Si_bridges": 42, "oxygens_on_one_Si": 12, "O_O_bonds": 0}, "structure_from_the_learned_potentials": {"cell_angstrom": [10.5, 10.5, 29.0], "elements": "O Si Si O O Si Si O O Si O O O O O O Si Si O O O O O Si O O O O O Si O O Si Si Si O O O O O Si O Si O O Si O Si O O O O O O Si Si Si O Si O Si O O O O O Si Si Si O O O O O O O Hf O O Hf Hf O Hf O Hf O O Hf O O O Hf O O Hf O Hf O O Hf O O O O Hf O O O Hf Hf O O O Hf O Hf O Hf O O O Hf O Hf O Hf O O O Hf O O Hf O O Hf O Hf O O O Hf O O Zr O Zr O O Ti O O O O O O O O Ti Zr O O Zr O Zr O Zr O", "tags": "011101101001001000001100111100000101100011010011010001100011010011011000122121121211212112122221111211222212211222212111211221121211122122112122111111111111111111111111", "positions_angstrom": [[3.617, 1.126, 7.28], [8.998, 0.839, 12.002], [6.477, 1.469, 10.661], [7.277, 0.68, 9.503], [2.63, 7.328, 5.453], [5.366, 7.37, 12.772], [3.636, 0.237, 10.689], [6.095, 4.151, 5.69], [3.911, 7.654, 13.384], [1.507, 3.139, 6.076], [9.418, 0.23, 5.907], [1.339, 7.845, 9.638], [2.141, 4.634, 5.837], [0.182, 6.115, 5.899], [6.123, 2.924, 10.071], [10.441, 2.784, 5.743], [6.279, 2.517, 5.88], [1.749, 6.162, 6.229], [7.219, 9.412, 6.758], [8.988, 1.961, 7.83], [2.867, 0.15, 12.113], [7.43, 1.546, 12.012], [2.459, 2.173, 5.179], [8.832, 9.543, 6.859], [5.396, 3.277, 13.038], [9.831, 4.53, 12.618], [6.465, 8.488, 13.086], [2.51, 2.398, 13.44], [9.32, 8.074, 6.463], [2.61, 7.685, 8.548], [4.846, 8.746, 6.22], [6.202, 2.205, 7.479], [6.778, 5.261, 6.68], [7.75, 9.184, 13.756], [9.443, 6.507, 6.835], [9.57, 0.986, 10.469], [4.089, 5.288, 17.368], [1.699, 2.822, 7.671], [9.465, 6.393, 8.466], [7.808, 2.2, 5.428], [0.093, 5.588, 11.687], [5.321, 7.301, 11.143], [3.26, 8.761, 5.996], [1.412, 6.132, 12.454], [5.09, 1.649, 5.164], [9.194, 1.832, 6.205], [2.988, 1.375, 9.705], [2.912, 0.812, 13.609], [9.324, 9.931, 8.358], [0.642, 5.183, 10.172], [3.969, 6.852, 8.862], [2.619, 8.9, 7.474], [6.53, 4.688, 8.18], [8.67, 9.859, 12.572], [5.191, 4.634, 13.889], [3.077, 2.262, 8.307], [6.088, 8.315, 7.126], [6.265, 6.781, 6.636], [0.122, 6.678, 9.635], [4.415, 0.695, 14.33], [3.602, 1.123, 5.649], [4.027, 8.901, 16.12], [8.343, 5.433, 6.336], [1.749, 6.509, 7.836], [5.156, 0.666, 11.08], [5.921, 5.906, 13.234], [5.746, 3.326, 8.557], [8.832, 0.822, 9.028], [4.833, 7.929, 9.787], [5.972, 8.356, 8.759], [3.092, 10.142, 5.146], [4.138, 3.494, 8.407], [9.586, 4.634, 18.508], [0.329, 7.921, 21.83], [0.378, 9.672, 23.785], [0.641, 1.273, 18.443], [1.744, 9.671, 22.31], [7.602, 6.148, 20.154], [9.125, 4.826, 15.535], [6.993, 2.664, 22.329], [1.06, 8.09, 19.172], [5.581, 0.919, 21.84], [0.981, 0.63, 16.414], [1.367, 5.119, 15.11], [9.584, 4.415, 23.421], [4.231, 10.356, 19.908], [8.436, 9.668, 23.851], [7.97, 4.229, 19.628], [0.68, 2.661, 15.538], [8.104, 4.414, 22.042], [1.281, 6.17, 20.132], [6.993, 6.165, 22.328], [3.179, 9.669, 23.845], [8.438, 6.168, 23.85], [1.744, 2.67, 22.308], [6.729, 9.512, 20.187], [4.654, 8.466, 20.056], [9.6, 0.085, 15.994], [5.923, 1.737, 16.24], [6.996, 9.666, 22.324], [1.641, 9.886, 20.144], [1.919, 2.671, 20.247], [5.623, 2.664, 23.801], [5.577, 4.414, 21.842], [1.742, 6.171, 22.31], [2.859, 7.921, 22.026], [8.502, 6.774, 17.427], [8.107, 7.916, 22.037], [9.583, 7.917, 23.42], [0.722, 4.238, 19.688], [1.551, 4.15, 17.911], [5.578, 7.91, 21.842], [8.437, 2.664, 23.854], [9.585, 0.918, 23.419], [5.623, 6.162, 23.801], [7.671, 0.397, 16.671], [0.327, 4.419, 21.829], [2.659, 1.046, 19.314], [9.963, 1.658, 12.948], [6.041, 6.854, 15.993], [0.38, 2.67, 23.786], [7.404, 5.498, 16.333], [4.496, 2.209, 18.836], [4.326, 4.418, 23.423], [5.622, 9.666, 23.792], [0.255, 5.116, 16.821], [6.843, 4.292, 17.885], [2.861, 0.918, 22.024], [6.83, 2.668, 20.242], [4.326, 7.917, 23.423], [3.168, 7.859, 18.892], [9.6, 8.977, 19.548], [9.791, 0.865, 19.786], [2.857, 4.423, 22.027], [0.379, 6.168, 23.787], [6.019, 0.927, 19.524], [0.332, 0.924, 21.829], [4.327, 0.917, 23.421], [7.981, 9.101, 17.332], [9.544, 2.815, 20.167], [8.11, 0.917, 22.034], [7.905, 7.982, 19.031], [3.18, 2.669, 23.837], [3.18, 6.171, 23.842], [9.732, 3.23, 14.157], [8.067, 1.002, 18.643], [4.529, 7.211, 17.164], [8.584, 8.191, 14.687], [1.949, 0.164, 14.728], [4.408, 0.109, 16.322], [5.794, 7.585, 18.708], [3.478, 2.803, 16.033], [5.944, 4.207, 15.312], [9.79, 6.906, 11.068], [0.831, 7.828, 14.954], [3.624, 4.958, 14.192], [2.93, 0.592, 17.351], [8.069, 2.406, 14.824], [2.404, 3.522, 14.859], [2.202, 6.772, 14.044], [0.849, 9.326, 17.412], [0.542, 6.92, 17.536], [6.255, 1.907, 14.215], [3.79, 9.218, 10.018], [4.897, 3.507, 17.268], [5.728, 10.389, 17.682], [9.875, 8.339, 16.256], [7.085, 10.402, 14.678]]}, "structure_after_r2SCAN": {"cell_angstrom": [10.5, 10.5, 29.0], "elements": "O Si Si O O Si Si O O Si O O O O O O Si Si O O O O O Si O O O O O Si O O Si Si Si O O O O O Si O Si O O Si O Si O O O O O O Si Si Si O Si O Si O O O O O Si Si Si O O O O O O O Hf O O Hf Hf O Hf O Hf O O Hf O O O Hf O O Hf O Hf O O Hf O O O O Hf O O O Hf Hf O O O Hf O Hf O Hf O O O Hf O Hf O Hf O O O Hf O O Hf O O Hf O Hf O O O Hf O O Zr O Zr O O Ti O O O O O O O O Ti Zr O O Zr O Zr O Zr O", "tags": "011101101001001000001100111100000101100011010011010001100011010011011000122121121211212112122221111211222212211222212111211221121211122122112122111111111111111111111111", "positions_angstrom": [[3.617, 1.126, 7.28], [9.193, 0.954, 11.937], [6.57, 1.487, 10.651], [7.358, 0.671, 9.52], [2.63, 7.328, 5.453], [5.651, 7.519, 12.735], [3.73, 0.263, 10.677], [6.095, 4.151, 5.69], [4.241, 7.808, 13.441], [1.507, 3.139, 6.076], [9.418, 0.23, 5.907], [1.339, 7.883, 9.613], [2.141, 4.634, 5.837], [0.182, 6.115, 5.899], [6.165, 2.925, 10.062], [10.441, 2.784, 5.743], [6.279, 2.517, 5.88], [1.749, 6.162, 6.229], [7.219, 9.412, 6.758], [8.988, 1.961, 7.83], [3.028, 0.214, 12.135], [7.581, 1.596, 11.975], [2.459, 2.173, 5.179], [8.832, 9.543, 6.859], [5.768, 3.45, 12.998], [10.115, 4.634, 12.673], [6.774, 8.635, 12.955], [2.867, 2.55, 13.366], [9.32, 8.074, 6.463], [2.61, 7.685, 8.548], [4.846, 8.746, 6.22], [6.202, 2.205, 7.479], [6.778, 5.261, 6.68], [8.046, 9.289, 13.7], [9.443, 6.507, 6.835], [9.698, 1.084, 10.394], [4.531, 5.557, 17.252], [1.699, 2.822, 7.671], [9.465, 6.393, 8.466], [7.808, 2.2, 5.428], [0.291, 5.685, 11.681], [5.401, 7.359, 11.136], [3.26, 8.761, 5.996], [1.641, 6.303, 12.344], [5.09, 1.649, 5.164], [9.194, 1.832, 6.205], [3.042, 1.386, 9.712], [3.243, 0.965, 13.563], [9.324, 9.931, 8.358], [0.747, 5.236, 10.15], [3.969, 6.852, 8.862], [2.619, 8.9, 7.474], [6.53, 4.688, 8.18], [8.959, 9.972, 12.518], [5.553, 4.817, 13.828], [3.077, 2.262, 8.307], [6.088, 8.315, 7.126], [6.265, 6.781, 6.636], [0.142, 6.694, 9.61], [4.779, 0.886, 14.214], [3.602, 1.123, 5.649], [4.424, 9.155, 16.045], [8.343, 5.433, 6.336], [1.749, 6.509, 7.836], [5.262, 0.667, 11.058], [6.284, 6.082, 13.171], [5.746, 3.326, 8.557], [8.889, 0.834, 9.014], [4.841, 7.938, 9.786], [5.972, 8.356, 8.759], [3.092, 10.142, 5.146], [4.138, 3.494, 8.407], [10.042, 4.964, 18.449], [0.87, 8.232, 21.7], [0.919, 9.983, 23.654], [1.094, 1.55, 18.389], [2.285, 9.981, 22.18], [8.056, 6.455, 20.035], [9.487, 4.941, 15.492], [7.534, 2.974, 22.198], [1.522, 8.378, 19.1], [6.122, 1.229, 21.71], [1.395, 0.854, 16.395], [1.698, 5.257, 14.998], [10.126, 4.725, 23.29], [4.738, 10.637, 19.821], [8.978, 9.979, 23.72], [8.414, 4.542, 19.494], [1.075, 2.793, 15.449], [8.645, 4.724, 21.911], [1.83, 6.451, 20.03], [7.534, 6.475, 22.198], [3.72, 9.979, 23.714], [8.98, 6.478, 23.72], [2.285, 2.98, 22.177], [7.254, 9.819, 20.065], [5.104, 8.742, 19.953], [10.022, 0.294, 15.886], [6.262, 1.956, 16.119], [7.537, 9.976, 22.194], [2.174, 10.157, 20.048], [2.433, 2.996, 20.112], [6.164, 2.974, 23.67], [6.118, 4.724, 21.712], [2.284, 6.481, 22.18], [3.4, 8.231, 21.896], [8.974, 7.025, 17.268], [8.648, 8.226, 21.906], [10.124, 8.227, 23.29], [1.22, 4.544, 19.544], [1.942, 4.488, 17.726], [6.12, 8.22, 21.711], [8.978, 2.974, 23.723], [10.126, 1.228, 23.289], [6.164, 6.473, 23.67], [8.087, 0.688, 16.53], [0.868, 4.73, 21.698], [3.147, 1.326, 19.238], [10.135, 1.829, 12.855], [6.457, 7.172, 15.882], [0.921, 2.98, 23.655], [7.806, 5.796, 16.196], [4.973, 2.49, 18.739], [4.867, 4.728, 23.292], [6.163, 9.977, 23.661], [0.602, 5.484, 16.72], [7.282, 4.592, 17.768], [3.402, 1.229, 21.894], [7.332, 2.951, 20.126], [4.867, 8.227, 23.292], [3.637, 8.153, 18.783], [10.062, 9.261, 19.454], [10.201, 1.196, 19.698], [3.398, 4.733, 21.896], [0.92, 6.478, 23.656], [6.501, 1.22, 19.409], [0.873, 1.234, 21.698], [4.868, 1.227, 23.29], [8.422, 9.381, 17.249], [10.019, 3.122, 20.068], [8.651, 1.227, 21.903], [8.356, 8.291, 18.932], [3.721, 2.98, 23.706], [3.721, 6.482, 23.711], [10.061, 3.318, 14.182], [8.522, 1.315, 18.486], [4.961, 7.489, 17.069], [8.916, 8.323, 14.626], [2.341, 0.334, 14.728], [4.825, 0.348, 16.256], [6.25, 7.88, 18.61], [3.872, 3.048, 15.966], [6.332, 4.478, 15.249], [9.872, 6.922, 11.074], [1.153, 7.885, 14.941], [3.974, 5.12, 14.082], [3.368, 0.841, 17.297], [8.415, 2.439, 14.906], [2.764, 3.695, 14.78], [2.498, 6.893, 13.929], [1.282, 9.577, 17.334], [0.952, 7.219, 17.532], [6.601, 2.025, 14.103], [3.82, 9.235, 10.03], [5.33, 3.775, 17.152], [6.174, 10.643, 17.582], [10.239, 8.611, 16.194], [7.395, 10.51, 14.628]]}, "run_times": ["melt and quench of 2 cells with the learned potential PET-MAD, 64 runs (168 atoms): 2,771 to 4,837 s each on 4 vCPUs (AMD EPYC, Intel Xeon).", "r²SCAN relaxation, 128 runs (168 atoms): 106 to 725 s each on 16 vCPUs (AMD EPYC, Intel Xeon).", "HSE06 single point, 4 runs (168 atoms): 511 to 561 s each on 16 vCPUs (AMD EPYC)."]}